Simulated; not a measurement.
{"formula": "Ca4RhSb", "space_group": "C2/c", "property": "electric field gradients and quadrupole couplings", "method": {"name": "r²SCAN", "program": "dft", "known_error": "These runs use the DFT code's usual PAW data, as the ground state did."}, "notes": ["The gradients are for atoms at rest. Vzz is the tensor's principal value of largest size. A coupling is the size of eQVzz/h, for the isotope's tabulated quadrupole moment Q (Stone, IAEA, INDC(NDS)-0833, 2021). A site's number counts its element's sites in the structure's order.", "Spin–orbit coupling is left out, which can move the gradients at and beside Sb. In our tests it moved some heavy elements' by next to nothing, and Bi's in Bi₂Se₃ by over half.", "The gradients are those of the magnetic state, whose order, uneven filling of the orbitals or slight distortion can give a site a gradient or an asymmetry that the structure's symmetry forbids. Where it makes a site's atoms differ, the largest is given. An NQR line leaves out the hyperfine field of that order, which would split it."], "caution": "Some of these results are doubtful; see the notes after them.", "structure": {"cell": {"a": 9.408, "b": 13.867, "c": 6.427, "beta": 119.88}, "sites": [["Ca", "8f", 0.1154, 0.1706, 0.0815], ["Ca", "8f", 0.2206, 0.4406, 0.3029], ["Rh", "4e", 0, 0.0016, 0.25], ["Sb", "4e", 0, 0.6332, 0.25]], "relaxed_in": "r²SCAN", "starting_structure": "a calculated one from the Alexandria database"}, "values": {"sites": {"Ca1": {"Vzz_1e21_V_per_m2": -1.99, "asymmetry": 0.19, "isotope": "43Ca", "quadrupole_coupling_size_MHz": 1.96, "highest_NQR_line_MHz": 0.419}, "Ca2": {"Vzz_1e21_V_per_m2": -2.81, "asymmetry": 0.79, "isotope": "43Ca", "quadrupole_coupling_size_MHz": 2.77, "highest_NQR_line_MHz": 0.554}, "Rh": {"Vzz_1e21_V_per_m2": -10.7, "asymmetry": 0.65}, "Sb": {"Vzz_1e21_V_per_m2": 7.76, "asymmetry": 0.02, "Vzz_axis": "at 55° to its shortest bond (to Ca)", "isotope": "121Sb", "quadrupole_coupling_size_MHz": 102, "highest_NQR_line_MHz": 30.6}}}, "ground_state": {"method": "r²SCAN", "program": "dft", "energy_above_hull_meV_per_atom": 47, "magnetic_order": "ferromagnetic", "kind_of_order_is_decided_in_this_method": false}, "notes_on_the_results": {"notes": ["At Ca1, Ca2 and Rh, a coarser mesh of k-points may change the gradient by up to a quarter, or by 0.04 × 10²¹ V/m² where it is small.", "The remaining notes are on the crystal's structure and ground state.", "DFT often gives a metal weak moments that the real one lacks, so this one's may not be real."]}, "run_times": {"this_property": ["r²SCAN single point with electric field gradients (12 atoms, 540 k-points, spin-polarised): 4.3 min on 16 vCPUs (Intel Xeon).", "r²SCAN single point with electric field gradients on a coarser k-mesh as a check (12 atoms, 288 k-points, spin-polarised): 2.5 min on 16 vCPUs (Intel Xeon).", "Together these used 1.8 vCPU-hours."]}}